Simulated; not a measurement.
{"formula": "FrLiWO4", "space_group": "I-4", "property": "orbital make-up of the electronic states", "method": {"name": "r²SCAN+U (U = 3 eV on W), with Löwdin's projections of the states", "program": "our DFT code", "known_error": "In our tests on eleven compounds of Cr to Ni, VASP's U, which acts on other orbitals than our DFT code's, gave the d states 1 to 9 points more of the valence edge, in one made the lowest empty state another band's, and moved the d states' centre up by up to 0.4 eV and the anion's p down by up to 0.6 in the five where those were compared, while another choice of orbitals often changes a share by 10 to 60% of itself."}, "notes": ["Our DFT code projects the states on free atoms' orbitals, made orthogonal by Löwdin's method, and our own script averages over energy, so counts and shares are approximate.", "A shell's centre is the mean energy of the middle 80% of its filled states, over all its element's atoms, and its marks are the means around their 10% and 90% points. Its count includes its share of the bonds, so a formally empty shell has one too.", "What a shell has below the lowest energy that is counted, as in the 2s bands of N, O and F, is left out, so its count can be short.", "Energies are from the valence-band top, and states are counted down to −12 eV. A shell may have gaps between its marks, so its centre is a mean and needn't be a level. Weight in a distant band can pull a mark far out, and the centre too.", "The U lowers the filled states of the shell that it acts on and raises the empty ones, so these figures depend on its size.", "The shares of the highest filled and the lowest empty state are means over any states that are degenerate with them. Those within 0.3 eV can differ, since a flatter band nearby can outweigh that state.", "These states are calculated without spin–orbit coupling, which would split W 5d.", "The remaining notes are on the crystal's structure and ground state.", "Nearly all the compounds of Fr from which the hull is built are copies of like elements' compounds, so a missing competing phase is likelier than usual.", "In our tests on oxides, the gap in r²SCAN with a U missed measured ones by 0.5 eV on average, and was about as often too wide as too narrow."], "caution": "Some of these results are doubtful; see the notes after them.", "structure": {"cell": {"a": 5.974, "c": 8.388}, "sites": [["Fr", "2a", 0, 0, 0], ["Li", "2c", 0, 0.5, 0.25], ["W", "2b", 0, 0, 0.5], ["O", "8g", 0.0438, 0.2391, 0.3776]], "relaxed_in": "r²SCAN+U (U = 3 eV on W)", "starting_structure": "a guess, made by putting other elements into another crystal's structure, with its cell estimated from like compounds, by learned potentials and a fit to DFT's volumes"}, "values": {"filled_shells": {"W 5d": {"electrons_per_atom": 3.2, "centre_eV": -2.94, "lower_mark_eV": -3.6, "upper_mark_eV": -2.6}, "O 2p": {"electrons_per_atom": 4.9, "centre_eV": -1.49, "lower_mark_eV": -3.2, "upper_mark_eV": -0.2}}, "shares_within_0.3_eV_of_the_valence_band_top_percent": {"O 2p": 98, "the rest": 2}, "shares_within_0.3_eV_of_the_conduction_band_bottom_percent": {"O 2p": 1, "the rest": 99}, "shares_of_the_highest_filled_state_percent": {"O 2p": 98, "the rest": 2}, "shares_of_the_lowest_empty_state_percent": {"the rest": 100}}, "ground_state": {"method": "r²SCAN+U", "program": "our DFT code", "energy_above_hull_meV_per_atom": 0, "magnetic_order": "none"}, "notes_on_the_results": {"notes": ["The rest of the states lies in shells that aren't named, such as most elements' outer s, or in no orbital, as between the atoms. At the conduction-band bottom it is so large that the named shells are a poor description. Most metals' empty p shells aren't projected on, so their neighbours' counts and shares take in part of that weight."]}, "run_times": {"this_property": ["Our DFT code, r²SCAN+U single point with density of states (7 atoms, 6×6×6 k-mesh, 13×13×13 k-mesh for the density of states): 39 s on 16 vCPUs (Intel Xeon)."]}}